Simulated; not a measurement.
{"formula": "SrCu5P2", "space_group": "Immm", "property": "orbital make-up of the electronic states", "method": {"name": "r²SCAN, with Löwdin's projections of the states", "program": "our DFT code", "known_error": "In our tests on 61 crystals, our DFT code and VASP agreed within 0.05 eV on a centre and 1 point on a share nine times in ten, but another choice of orbitals often changes a share by 10 to 60% of itself, and typically moves a centre by 0.1 eV, or by 0.3 for an early metal's d and 0.7 for a metal's p."}, "notes": ["Our DFT code projects the states on free atoms' orbitals, made orthogonal by Löwdin's method, and our own script averages over energy, so counts and shares are approximate.", "A shell's centre is the mean energy of the middle 80% of its filled states, over all its element's atoms, and its marks are the means around their 10% and 90% points. Its count includes its share of the bonds, so a formally empty shell has one too.", "Energies are from the Fermi level, and states are counted down to −12 eV, or −17 for P 3p. A shell may have gaps between its marks, so its centre is a mean and needn't be a level. Weight in a distant band can pull a mark far out, and the centre too.", "Densities of states are of both spins, and are converged to about 5%, except beside narrow peaks and in dips. Those at the Fermi level are averaged over about 0.1 eV, so beside a steep edge they take in its tail.", "The rest of the states lies in shells that aren't named, such as most elements' outer s, or in no orbital, as between the atoms. Most metals' empty p shells aren't projected on, so their neighbours' counts and shares take in part of that weight.", "The empty d shell of Sr is projected on for the shares, and not for the counts.", "The d shell of Sr is wide enough to take in part of the neighbours' states, so its weight at the Fermi level can be too high."], "values": {"filled_shells": {"Cu 3d": {"electrons_per_atom": 9.7, "centre_eV": -3.32, "lower_mark_eV": -4.7, "upper_mark_eV": -2.2}, "P 3p": {"electrons_per_atom": 4.4, "centre_eV": -4.3, "lower_mark_eV": -6.7, "upper_mark_eV": -0.9}}, "states_at_the_fermi_level_per_eV_per_atom": 0.29, "mean_states_per_eV_per_atom_in_ranges_from_the_fermi_level": {"−1.5 to 0 eV": 0.39, "−0.3 to 0 eV": 0.3, "0 to 0.3 eV": 0.29, "0 to 1.5 eV": 0.21}, "shares_at_the_fermi_level_percent": {"P 3p": 30, "Cu 3d": 25, "Sr 4d": 16, "the rest": 29}, "states_at_the_fermi_level_per_eV_per_atom_of_its_element": {"Sr 4d": 0.38, "Cu 3d": 0.12, "P 3p": 0.36}}, "structure": {"cell": {"a": 3.942, "b": 6.665, "c": 9.112}, "sites": [["Sr", "2a", 0, 0, 0], ["Cu", "2d", 0.5, 0, 0.5], ["Cu", "8l", 0, 0.181, 0.349], ["P", "4j", 0.5, 0, 0.253]], "relaxed_in": "r²SCAN", "starting_structure": "a calculated one from the Alexandria database"}, "ground_state": {"method": "r²SCAN", "program": "our DFT code", "energy_above_hull_meV_per_atom": 57, "magnetic_order": "none"}, "notes_on_the_results": {"notes": ["Within 1.5 eV of the Fermi level the density of states, per eV and atom and averaged over about 0.1 eV, is highest (0.57) at the lower end of that range. Within 1.5 eV of the Fermi level it is lowest (0.14) at the upper end of that range."]}, "run_times": {"this_property": ["Our DFT code, r²SCAN single point with density of states, 2 runs (8 atoms, 11×11×11 k-mesh, 19×19×19 k-mesh for the density of states): 46 to 49 s each on 16 vCPUs (AMD EPYC).", "Of these, the runs added for the analysis of the shells (methods run: r²SCAN) used 13 vCPU-minutes.", "Of these, the runs added for the analysis of the Fermi level (methods run: r²SCAN) used 12 vCPU-minutes.", "A calculation may also rest on runs that weren't added for it."]}}